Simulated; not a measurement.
{"formula": "GaV4Se8", "space_group": "F-43m", "property": "band gap", "method": {"name": "HSE06, without phonons or spin–orbit coupling", "program": "dft", "known_error": "In our tests on 44 magnetic insulators of 3d metals, HSE06 missed the measured gap, mostly an edge of absorption, by 0.7 eV on average, and was usually too wide."}, "notes": ["The least direct gap is taken within one spin.", "HSE06 can open a false gap in a magnetic chalcogenide, pnictide or intermetallic compound of V, Cr, Fe, Co or Ni that is really a metal, or make a real gap far too wide: in one of our tests three times the measured one.", "The remaining notes are on the crystal's structure and ground state.", "r²SCAN can give a metal moments that are too large, or that the real one lacks, and can choose the wrong order."], "caution": "The crystal's structure or ground state is in some doubt; see the notes after the results.", "structure": {"cell": {"a": 10.202}, "sites": [["Ga", "4a", 0, 0, 0], ["V", "16e", 0.396, 0.396, 0.396], ["Se", "16e", 0.1365, 0.1365, 0.1365], ["Se", "16e", 0.6307, 0.6307, 0.6307]], "relaxed_in": "r²SCAN", "starting_structure": "a measured one from the Crystallography Open Database"}, "values": {"band_gap_eV": 0.41, "gap_type": "between opposite spins", "valence_top_at": "W", "conduction_bottom_at": "L", "least_direct_gap_eV": 1.07, "least_direct_gap_at": "W"}, "measured": ["The measured band gap is 0.175 eV, rising to 0.21 eV on cooling, at 300 K, from the optical conductivity's edge, on a single crystal, taken here to be of the form with space group F-43m (Reschke et al., arXiv:1912.11079, 2019).", "A measured gap includes the effects of vibrations and of spin–orbit coupling, which usually narrow it, and an optical one is lower again by the exciton's binding. Where the gap is indirect, a value that isn't said to be direct or indirect may be the lowest direct gap.", "Measured: band gap 0.17 eV (cubic lacunar spinel, single crystal, 300 K, infrared reflectivity)."], "ground_state": {"method": "r²SCAN", "program": "dft", "energy_above_hull_meV_per_atom": 1, "band_gap_eV": 0.0, "magnetic_order": "ferromagnetic"}, "notes_on_the_results": {"notes": ["The valence top is in the minority spin, and the conduction bottom in the other.", "The remaining notes are on the crystal's structure and ground state.", "The V ions lie on a symmetry axis and, by a rough count from the net moment, may have their d level partly filled, and no run started from a Jahn–Teller distortion that alternates from ion to ion. So r²SCAN could have missed a gap that needs such a distortion, or an order of the orbitals or charges.", "The ground state's bands, in r²SCAN, touch or overlap only slightly, and that functional can close a real gap."]}, "run_times": {"this_property": ["HSE06 single point with band energies (13 atoms, 4×4×4 k-mesh, bands at 1 k-point, spin-polarised): 2.2 min on 16 vCPUs (AMD EPYC).", "PBEsol+U single point, 2 runs (13 atoms, 2×2×2 k-mesh, spin-polarised): 7 to 8 s each on 4 vCPUs (AMD EPYC).", "PBEsol+U search for the lowest filling of the orbitals (13 atoms, 2×2×2 k-mesh, spin-polarised, light settings): 70 s on 4 vCPUs (AMD EPYC).", "PBEsol+U single point, 3 runs (13 atoms, 2×2×2 k-mesh, spin-polarised): 6 to 14 s each on 4 vCPUs (AMD EPYC), summing to 29 s.", "HSE06 single point (13 atoms, 4×4×4 k-mesh, spin-polarised): 92 s on 16 vCPUs (AMD EPYC).", "Together these used 67 vCPU-minutes."]}}